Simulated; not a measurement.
{"formula": "BaAgTeF", "space_group": "P4/nmm", "property": "doping limits", "method": {"name": "r²SCAN+rVV10 supercells of the charged native defects, at one k-point, corrected for their size, and set against HSE06's band edges", "program": "VASP 6.6.1, with our DFT code for the band edges and the permittivity, and pydefect 0.10.1 for the correction", "known_error": "Where two crystals' limits differed by 0.75 eV or more, the one with the lower value had reached the higher measured carrier density in 26 of 26 p-type pairs, mostly against three oxides, and 36 of 47 n-type ones, and in wide gaps the limits can be too hopeful by 0.7 eV or more."}, "notes": ["The limits are from vacancies of Ag, Ba, Te and F; interstitial Ag, Ba, Te and F; the antisites F on Te, F on Ag, F on Ba, Te on Ag, Te on Ba, Ag on F, Ag on Te, Ba on F, Ba on Te, Ba on Ag, Te on F and Ag on Ba. Net charges are in brackets, with any spin. With its electrons paired, each is taken at its usual charges, or, if it has none, at growing charges of both signs, up to one that is too great for it, and beyond 4 only as far as its ions' full charges lead. Unpaired electrons are tried where one of those states has a level for them. A listed state needn't be the defect's stable one anywhere in the gap, and at a high charge may include carriers that the host traps beside it. The supercell has 48 atoms, and its images lie 10.1 Å apart. There, at one mean-value k-point, away from Γ, VASP relaxed 111 defect structures with PBEsol, and then, with r²SCAN+rVV10, each defect's best at each charge that it held. A relaxation stops, often at its first step in the second functional, once it is predicted to gain under 4 meV more in the first or 8 meV in the second, and that gain is counted. One that runs out of steps may have up to 50 meV left. The size correction (after Kumagai and Oba) uses a static permittivity of 12.3 to 13.2 by axis.", "A limit is the Fermi level at which the first of these native defects costs nothing, and says nothing of whether a dopant dissolves or is shallow. The growth may be as rich in F as the element is at 0 K, and isn't limited by the hot gas.", "The remaining notes are on the crystal's structure and ground state.", "r²SCAN+rVV10 puts Cu's and Ag's filled d levels too high, so such a compound's gap is typically 0.6 to 1.1 eV too narrow, and can close.", "With spin–orbit coupling a gap in r²SCAN+rVV10 is usually too narrow, so it needn't be nearer the real one than the gap without."], "structure": {"origin_choice": 2, "cell": {"a": 4.529, "c": 9.544}, "sites": [["Ag", "2a", 0.75, 0.25, 0], ["Ba", "2c", 0.25, 0.25, 0.3538], ["Te", "2c", 0.25, 0.25, 0.8129], ["F", "2b", 0.75, 0.25, 0.5]], "relaxed_in": "r²SCAN+rVV10", "starting_structure": "a calculated one from the Materials Project"}, "values": {"host_band_gap_eV": 2.52, "p_type_limit_above_valence_band_eV": -0.88, "n_type_limit_below_conduction_band_eV": 1.4, "growth_for_these_limits": "the best for each doping"}, "ground_state": {"method": "r²SCAN+rVV10", "program": "our DFT code", "energy_above_hull_meV_per_atom": 0, "magnetic_order": "none"}, "notes_on_the_results": {"notes": ["Aligned by the mean electrostatic potential, HSE06's valence-band top lies 0.31 eV below r²SCAN+rVV10's, and its conduction-band bottom 0.16 eV above r²SCAN+rVV10's, whose gap is 2.05 eV with the supercell's settings. These values leave out spin–orbit coupling, which narrows the ground state's gap by 0.20 eV. The chemical potentials are bounded by the crystal's competing phases, calculated in our DFT code with r²SCAN+rVV10 at 0 K. Any lower form of its own formula is ignored.", "p-type limit: −0.88 eV, counted from the valence-band top into the gap, and so inside the band. Only with the Fermi level there would interstitial Ag (+), the Te vacancy (2+) and Te on Ag (3+) cost nothing. This is in the growth that favours p-type doping most, with chemical potentials, counted from the elements at 0 K, of −0.08 eV for Ag, −4.58 eV for Ba, −0.15 eV for Te and −4.04 eV for F, in equilibrium with solid BaF₂ from the Materials Project.", "In that growth, with the Fermi level at the valence-band top, the formation energies, in the order in which the donors would pin it, are 0.88 eV for interstitial Ag (+), 1.76 eV for the Te vacancy (2+), 2.64 eV for Te on Ag (3+), 1.02 eV for the F vacancy (+), 5.66 eV for Ba on Te (4+), 2.85 eV for Te on Ba (2+), 1.47 eV for F on Te (+), 2.96 eV for Ag on F (2+), 1.66 eV for Te on Ag (+), 5.54 eV for Ba on Te (3+, spin 1/2), 1.85 eV for Ag on Te (+), 5.87 eV for Ba on F (3+), 2.04 eV for the Te vacancy (+, spin 1/2), 2.15 eV for interstitial F (+), 2.27 eV for Te on Ba (+, spin 1/2), 4.59 eV for interstitial Ba (2+), 5.56 eV for Ba on Te (2+), 3.08 eV for Ba on Ag (+), 7.43 eV for Ba on F (2+, spin 1/2), 3.93 eV for Ag on F (+, spin 1/2), 6.21 eV for interstitial Ba (+, spin 1/2) and 6.99 eV for Ba on Te (+, spin 1/2). Where a defect costs more at a greater charge, by these energies it never takes that charge with the Fermi level in the gap. For Ba on F (+) there is only a rough estimate from PBEsol, by which it would pin the Fermi level later. Interstitial Ag (+) has 4 Ag at 2.72 Å, 5 Te at 2.72 to 3.27 Å and 1 Ba at 3.04 Å.", "n-type limit: 1.40 eV, counted from the conduction-band bottom into the gap. With the Fermi level there, the Ag vacancy (−) costs nothing. This is in the growth that favours n-type doping most, with chemical potentials, counted from the elements at 0 K, of 0.00 eV for Ag, −3.52 eV for Ba, −0.71 eV for Te and −4.62 eV for F, in equilibrium with elemental Ag, solid BaTe from the Materials Project and solid Ba₂TeF₂ from Alexandria.", "In that growth, with the Fermi level at the conduction-band bottom, the formation energies, in the order in which the acceptors would pin it, are −1.40 eV for the Ag vacancy (−), −1.54 eV for the Ba vacancy (2−), −1.26 eV for F on Ag (2−), −0.76 eV for F on Ba (3−), −0.41 eV for Te on Ba (4−), 0.10 eV for Te on Ba (3−, spin 1/2), 0.26 eV for Ag on Ba (2−, spin 1/2), 0.15 eV for Ag on Ba (−), 0.81 eV for Te on Ba (2−), 0.88 eV for F on Ba (2−, spin 1/2), 2.47 eV for Ag on Te (4−, spin 1/2), 1.29 eV for the Te vacancy (2−), 1.96 eV for Ag on Te (3−), 0.70 eV for interstitial F (−), 1.83 eV for Ag on Te (2−, spin 1/2), 2.47 eV for interstitial Te (2−), 1.59 eV for the Te vacancy (−, spin 1/2), 3.89 eV for Ag on F (2−), 1.95 eV for Ag on Te (−), 1.97 eV for the F vacancy (−), 8.50 eV for Ba on Te (4−), 2.18 eV for Te on F (−), 2.31 eV for Te on Ba (−, spin 1/2), 7.60 eV for Ba on Te (3−, spin 1/2), 2.68 eV for interstitial Te (−, spin 1/2), 3.21 eV for F on Ba (−), 6.89 eV for Ba on Te (2−), 4.01 eV for Ag on F (−, spin 1/2) and 6.93 eV for Ba on Te (−, spin 1/2). Where a defect costs more at a greater charge, by these energies it never takes that charge with the Fermi level in the gap. For a lower form of Ag on F (2−), Ag on F (4−), Ba on F (−), Ba on F (3−) and a lower form of Ba on Te (4−) there is only a rough estimate from PBEsol, by which each would pin the Fermi level later. Around the Ag vacancy (−), its 4 nearest Te (at first 2.88 Å away) move about 0.05 Å inwards, and its 4 nearest Ag (at first 3.20 Å away) move by under 0.05 Å on average.", "HSE06 often falls short in a gap this wide. DD-RSH-CAM, a hybrid whose exact exchange follows the crystal's screening in r²SCAN, puts the band edges 3.1 eV apart, by our DFT code and without spin–orbit coupling. With its edges in place of HSE06's, the same defects would give a p-type limit of −0.56 eV and an n-type limit of 1.67 eV. In our tests on four oxides and nitrides, published n-type limits lay within about 0.2 eV of DD-RSH-CAM's, and three p-type ones between the two hybrids'.", "F on Ag (2+), F on Ag (+), F on Ba (+), Te on Ag (2+), Te on Ba (4+), Te on Ba (3+), Ag on F (4+), Ag on F (3+), Ag on Te (3+) and Ag on Te (2+) are left out, since each doesn't hold that charge here, and takes electrons from the valence band or from distant atoms. The Te vacancy (3−), F on Ag (4−) and F on Ag (3−) are left out, since each doesn't hold that charge here, and gives electrons to the conduction band or to distant atoms. Whether a defect holds a charge was tested only in PBEsol or r²SCAN, so a state that is left out might be held with the Fermi level between r²SCAN's band edge and HSE06's. The p-type limit lies beyond r²SCAN's own band edge, so such a state could pin the Fermi level sooner. One of the runs for F on Ba (−) gave no usable energy, so a cheaper form may have been missed. A hole or an electron in a wide orbital that is made of a band's own states is taken to move with that band's edge from r²SCAN to HSE06. The formation energies above include that change, which is 0.62 eV for interstitial F (+), 0.62 eV for Te on Ba (2+), 0.31 eV for Te on Ba (+, spin 1/2), 0.62 eV for F on Ba (−), 0.31 eV for F on Ba (2−, spin 1/2), 0.16 eV for Ag on F (−, spin 1/2) and 0.32 eV for Ba on Te (4−). Far inside a band, a charge state that wasn't calculated can form first. So may one that the defect doesn't hold at the band's edge. Such a limit can therefore be too hopeful, by up to about 1 eV."]}, "run_times": {"this_property": ["Our DFT code, r²SCAN single point, 2 runs (8 atoms): 11 s (75 k-points) and 11 s (192 k-points) on 4 vCPUs (AMD EPYC).", "Our DFT code, r²SCAN single point with band energies, 2 runs (8 atoms, 75 k-points): 9 s (bands at 3 k-points) and 17 s (bands at 58 k-points) on 4 vCPUs (AMD EPYC).", "Our DFT code, HSE06 single point with band energies (8 atoms, 75 k-points, bands at 2 k-points): 44 s on 16 vCPUs (AMD EPYC).", "Our DFT code, r²SCAN single point with band energies (8 atoms, 147 k-points, bands at 4 k-points): 9 s on 4 vCPUs (AMD EPYC).", "Our DFT code, r²SCAN DFPT Γ-point phonons, permittivity and Born charges with their ground state (8 atoms, 72 k-points, further k-points of its own for the field's response): 36 s on 16 vCPUs (AMD EPYC).", "pydefect, finite-size charge corrections, 164 runs: 2 to 3 s each on 4 vCPUs, summing to 6.4 min.", "Our DFT code, r²SCAN DFPT permittivity and Born charges with their ground state (8 atoms, 72 k-points, further k-points of its own for the field's response): 64 s on 4 vCPUs (AMD EPYC).", "Our DFT code, RPA@r²SCAN dielectric matrix at one q-point with its ground state (8 atoms, 4 k-points, 817 empty bands, 150 eV screening cutoff): 14 s on 16 vCPUs (AMD EPYC).", "Our DFT code, DD-RSH-CAM single point (8 atoms, 75 k-points): 40 s on 16 vCPUs (AMD EPYC).", "Our DFT code, DD-RSH-CAM's screened stand-in single point with band energies (8 atoms, 75 k-points, bands at 2 k-points): 56 s on 16 vCPUs (AMD EPYC).", "Its runs, timed or not, include those on the perfect crystal, and any on an element, but not those behind its hull of competing phases."]}}